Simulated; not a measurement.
{"formula": "La3YS4", "space_group": "Cmmm", "property": "orbital make-up of the electronic states", "method": {"name": "r²SCAN, with Löwdin's projections of the states", "program": "our DFT code", "known_error": "In our tests on 61 crystals, our DFT code and VASP agreed within 0.05 eV on a centre and 1 point on a share nine times in ten, but another choice of orbitals often changes a share by 10 to 60% of itself, and typically moves a centre by 0.1 eV, or by 0.3 for an early metal's d and 0.7 for a metal's p."}, "notes": ["Our DFT code projects the states on free atoms' orbitals, made orthogonal by Löwdin's method, and our own script averages over energy, so counts and shares are approximate.", "A shell's centre is the mean energy of the middle 80% of its filled states, over all its element's atoms, and its marks are the means around their 10% and 90% points. Its count includes its share of the bonds, so a formally empty shell has one too.", "Energies are from the Fermi level, and states are counted down to −12 eV, or −17 for La 5d, Y 4d and S 3p. A shell may have gaps between its marks, so its centre is a mean and needn't be a level. Weight in a distant band can pull a mark far out, and the centre too.", "Densities of states are of both spins, and are converged to about 5%, except beside narrow peaks and in dips. Those at the Fermi level are averaged over about 0.1 eV, so beside a steep edge they take in its tail.", "The rest of the states lies in shells that aren't named, such as most elements' outer s, or in no orbital, as between the atoms. Most metals' empty p shells aren't projected on, so their neighbours' counts and shares take in part of that weight.", "The d shells of La and Y are wide enough to take in part of the neighbours' states, so their weight in the filled states and at the Fermi level can be too high.", "The f shell of La is empty in the free atom, so its count is mixed in from other states, and its weight in the filled states and at the Fermi level depends much on the projection."], "values": {"filled_shells": {"La 5d": {"electrons_per_atom": 2.1, "centre_eV": null, "lower_mark_eV": null, "upper_mark_eV": -0.3}, "La 4f": {"electrons_per_atom": 0.2, "centre_eV": -2.43, "lower_mark_eV": -5.1, "upper_mark_eV": -0.1}, "Y 4d": {"electrons_per_atom": 2.0, "centre_eV": null, "lower_mark_eV": null, "upper_mark_eV": -0.3}, "S 3p": {"electrons_per_atom": 4.5, "centre_eV": -4.85, "lower_mark_eV": -5.8, "upper_mark_eV": -4.1}}, "states_at_the_fermi_level_per_eV_per_atom": 0.54, "mean_states_per_eV_per_atom_in_ranges_from_the_fermi_level": {"−1.5 to 0 eV": 0.31, "−0.3 to 0 eV": 0.49, "0 to 0.3 eV": 0.56, "0 to 1.5 eV": 0.87}, "shares_at_the_fermi_level_percent": {"La 5d": 57, "Y 4d": 16, "La 4f": 14, "S 3p": 6, "the rest": 6}, "states_at_the_fermi_level_per_eV_per_atom_of_its_element": {"La 5d": 0.82, "La 4f": 0.21, "Y 4d": 0.7, "S 3p": 0.065}}, "structure": {"cell": {"a": 8.224, "b": 11.607, "c": 4.093}, "sites": [["La", "2a", 0, 0, 0], ["La", "4f", 0.25, 0.25, 0.5], ["Y", "2b", 0.5, 0, 0], ["S", "4h", 0.2655, 0, 0.5], ["S", "4i", 0, 0.258, 0]], "relaxed_in": "r²SCAN", "starting_structure": "a calculated one from the Alexandria database"}, "ground_state": {"method": "r²SCAN", "program": "our DFT code", "energy_above_hull_meV_per_atom": 11, "magnetic_order": "none"}, "notes_on_the_results": {"notes": ["Part of La 5d lies far down, among the s bands, which pull its lower mark down to −10.0 eV, and can pull its centre too, which comes out at −3.46 eV, so neither is given as a value.", "Part of Y 4d lies far down, among the s bands, which pull its lower mark down to −10.3 eV, and can pull its centre too, which comes out at −3.81 eV, so neither is given as a value.", "Within 1.5 eV of the Fermi level the density of states, per eV and atom and averaged over about 0.1 eV, is highest (2.87) at the upper end of that range. Within 1.5 eV of the Fermi level it is lowest (0.14) at the lower end of that range."]}, "run_times": {"this_property": ["Our DFT code, r²SCAN single point with density of states (8 atoms, 324 k-points, 1,600-point k-mesh for the density of states): 24 s on 16 vCPUs (AMD EPYC)."]}}